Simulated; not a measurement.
{"formula": "Sb2S3", "space_group": "C2/m", "property": "lattice thermal conductivity", "of": {"temperature_K": 300}, "method": {"name": "the phonons' Boltzmann equation with three-phonon, four-phonon and isotope scattering, and wave-like tunnelling between branches, on forces from r²SCAN+rVV10", "program": "The DFT code, phono3py 4.13 and FourPhonon 1.3, with our own scripts for the force constants", "known_error": "In our test of r²SCAN+rVV10 near 300 K on 14 crystals of layers or chains, and none of molecules, it was typically a factor of 1.4 from the measured value, and mostly too high."}, "notes": ["The conductivity is a mean over directions, for the perfect lattice as it is at 0 K, whether or not that survives to this temperature.", "The force constants were fitted to the forces in 142 randomly displaced supercells, with Born charges found by perturbation theory with r²SCAN.", "The strongest bonds set the cubic forces' share, which says little of a loosely held atom.", "The carriers' medians are weighted by the heat that each mode carries, and that of the free path needn't be the product of the other two. These medians follow whichever modes still carry the heat, so more scattering can raise them.", "Branches are counted from the lowest at each wavevector.", "The phonons' mesh has 850 wavevectors, and a listed mode's share of the heat is that of all its equivalent wavevectors together. The modes nearest Γ also stand for the longer waves that the mesh misses, so their shares, and those of the lowest frequencies, depend on the mesh. The four-phonon rates are sampled at random, so the lifetime and share of a mode that is scattered mostly that way can be far off.", "Tunnelling between branches is in the conductivity, and is left out of the shares of the heat and of the medians.", "The grains' walls are taken to scatter every phonon.", "An element's sites are numbered in the order in which the structure lists them.", "Wavevectors q are in the reciprocal axes of the conventional cell.", "The values leave out spin–orbit coupling.", "The remaining notes are on the crystal's structure and ground state.", "The gap in r²SCAN+rVV10 is typically 20 to 30% too narrow, by our tests."], "caution": "Some of these results are doubtful; see the notes after them.", "structure": {"cell": {"a": 13.762, "b": 3.805, "c": 11.176, "beta": 80.95}, "sites": [["Sb", "4i", 0.1284, 0, 0.4894], ["Sb", "4i", 0.2847, 0, 0.8319], ["S", "4i", 0.1342, 0, 1.0729], ["S", "4i", 0.2925, 0, 0.3682], ["S", "4i", 0.4263, 0, 0.6556]], "relaxed_in": "r²SCAN+rVV10", "starting_structure": "a guess, made by putting other elements into a known structure and scaling its cell"}, "values": {"conductivity_W_per_m_K": 1.5, "conductivity_by_axis_W_per_m_K": {"a": null, "b": 3.2, "c": null}, "principal_conductivities_W_per_m_K": [null, null, 3.2], "isotopically_pure_conductivity_W_per_m_K": 1.5, "conductivity_in_100_nm_grains_W_per_m_K": 1.2, "frequency_below_which_heat_is_carried_in_100_nm_grains_cm-1": {"50%": 44, "90%": 117}, "percent_of_heat_by_the_lowest_three_branches_in_100_nm_grains": 51, "lattice_thermal_diffusivity_mm2_per_s": 1.1, "isochoric_heat_capacity_MJ_per_m3_K": 1.34, "heat_carriers": {"median_free_path_nm": 11, "median_speed_km_per_s": 1.8, "median_lifetime_ps": 6.3, "percent_of_heat_capacity_that_carries_half_the_heat": 2.1}, "frequency_below_which_heat_is_carried_cm-1": {"50%": 32, "90%": 103}, "percent_of_heat_by_frequency_cm-1": {"0 to 20": 28, "20 to 40": 28, "40 to 60": 16, "60 to 80": 12, "80 to 100": 6, "100 to 120": 3, "120 to 140": 2, "140 to 160": 1, "over 160": 4}, "percent_of_heat_by_branch": {"1": 22, "2": 21, "3": 17, "4": 6, "5": 6, "6": 3, "7 to 30": 25}, "modes_that_carry_the_most_heat": [{"branch": 2, "at": "q = (0, 1/17, 0)", "equivalent_wavevectors": 2, "frequency_cm-1": 13, "speed_km_per_s": 2.6, "lifetime_ps": 74, "percent_of_heat": 2.3}, {"branch": 3, "at": "q = (1/5, 1/17, 0)", "equivalent_wavevectors": 4, "frequency_cm-1": 24, "speed_km_per_s": 3.7, "lifetime_ps": 18, "percent_of_heat": 2.0}, {"branch": 3, "at": "q = (0, 1/17, 0)", "equivalent_wavevectors": 2, "frequency_cm-1": 22, "speed_km_per_s": 4.2, "lifetime_ps": 24, "percent_of_heat": 1.9}, {"branch": 1, "at": "q = (1/5, 1/17, 0)", "equivalent_wavevectors": 4, "frequency_cm-1": 13, "speed_km_per_s": 2.2, "lifetime_ps": 49, "percent_of_heat": 1.8}, {"branch": 3, "at": "q = (1/5, 0, 0)", "equivalent_wavevectors": 2, "frequency_cm-1": 13, "speed_km_per_s": 2.5, "lifetime_ps": 62, "percent_of_heat": 1.7}, {"branch": 2, "at": "q = (0, 0, 1/5)", "equivalent_wavevectors": 2, "frequency_cm-1": 13, "speed_km_per_s": 2.0, "lifetime_ps": 71, "percent_of_heat": 1.6}, {"branch": 2, "at": "q = (1/5, 1/17, 0)", "equivalent_wavevectors": 4, "frequency_cm-1": 15, "speed_km_per_s": 1.9, "lifetime_ps": 52, "percent_of_heat": 1.5}, {"branch": 1, "at": "q = (0, 1/17, 0)", "equivalent_wavevectors": 2, "frequency_cm-1": 9, "speed_km_per_s": 1.8, "lifetime_ps": 98, "percent_of_heat": 1.5}], "heat_capacity_weighted_anharmonic_linewidth_percent_of_frequency": 6.5, "cubic_forces_at_classical_thermal_displacements_percent_of_harmonic": 18, "four_phonon_percent_of_heat_carrying_phonons_scattering": 15, "tunnelling_percent_of_conductivity": 14}, "measured": ["Measured on Sb2S3 (Pnma): thermal conductivity 1.3 W/(m K) (300 K)."], "ground_state": {"method": "r²SCAN+rVV10", "program": "dft", "energy_above_hull_meV_per_atom": 50, "magnetic_order": "none"}, "notes_on_the_results": {"notes": ["The direction of the lowest principal value lies 6° from a.", "The lowest value by direction isn't settled, since much of it is tunnelling between modes, which this method overestimates across weakly bound layers or chains. So only the highest counts as a value. The middle principal value, 0.91, may be too high, since 23% of it is tunnelling between modes, which this method overestimates across weakly bound chains or molecules.", "The conductivity would be 19% higher without four-phonon scattering, and 4% lower in the relaxation-time approximation.", "Our own correction for the longest sound waves, which phono3py's mesh samples poorly, gives 9% of the conductivity.", "Tunnelling isn't calculated again for the mean values without four-phonon scattering, with one isotope of each element and in grains, but is held at 0.22 W/(m K).", "By the fitted force constants, the lowest optical mode at Γ is 40 cm⁻¹, with 84% of its kinetic energy on Sb (68% on Sb2 and 16% on Sb1) and 16% on S; and the lowest mode of the waves that double the cell, at the zone-boundary point q = (1, 0, 0), is 9 cm⁻¹, moving the atoms mostly along c, with 75% of its kinetic energy on Sb (42% on Sb2 and 33% on Sb1) and 25% on S. Under 40 cm⁻¹ the fit can be off by tens of cm⁻¹, and can hide a weak instability.", "At 300 K its phonons are strongly damped. Heat then also shifts their frequencies, which is left out, and can change the value by a third or more.", "The fitted force constants give no imaginary phonon.", "Its harmonic spectrum, by frozen waves, leaves it unsettled whether any mode is imaginary.", "The remaining notes are on the crystal's structure and ground state.", "The crystal's relaxation moved far from the starting structure.", "Started from a learned potential's guess instead, DFT relaxes the crystal into another form, with space group C2/m and 26.08 Å³ per atom, which is 12 meV per atom lower.", "The crystal lies 50 meV per atom above another structure of this formula, one from the Materials Project in space group Pnma."]}, "run_times": {"this_property": ["Drawing of randomly displaced supercells: 1 s on 4 vCPUs (Intel Xeon).", "r²SCAN+rVV10 single point, 146 runs: from 6 s (30 atoms, 2×2×2 k-mesh) to 30 s (50 atoms, 16 k-points) on 16 vCPUs (AMD EPYC), summing to 32 min.", "r²SCAN DFPT permittivity and Born charges with their ground state (10 atoms, 96 k-points, further k-points of its own for the field's response): 35 s on 16 vCPUs (AMD EPYC).", "phono3py and FourPhonon, phonon Boltzmann transport with three-phonon scattering and randomly sampled four-phonon processes, after a fit of force constants to given forces (10 atoms, 850 three-phonon q-points): 6.2 min on 16 vCPUs (Intel Xeon).", "Together these used 10 vCPU-hours."]}}